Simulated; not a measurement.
{"formula": "NaBaP3O9", "space_group": "P2_12_12_1", "property": "point defect", "of": {"defect": "N on O's site", "site": ["O", "4a", 0.0816, 0.4028, 0.7766]}, "method": {"name": "r²SCAN supercell at one k-point, searched from several starting structures in PBEsol, relaxed in VASP, given its energies by single points in our DFT code, corrected for its size, and set against HSE06's band edges", "program": "VASP 6.6.1 for the supercells' structures, with our DFT code for their energies, our DFT code for the band edges and the permittivity, our DFT code for the search for higher spins, and pydefect 0.10.1 for the correction", "known_error": "Twenty-four acceptors' levels were 0.26 eV from measured ones on average, and mostly too deep; formation energies were 0.5 eV off for Schottky and Frenkel pairs, nearly all in halides, and a like calculation of neutral oxygen vacancies was 0.8 eV off. All those tests but the oxygen vacancies' had VASP's energies for the supercells, and not our DFT code's. For those energies the cells weren't relaxed again in our DFT code, which would usually change the energies only slightly. A capture's relaxation and emission peak are more sensitive to that."}, "notes": ["The remaining notes are on the crystal's structure and ground state.", "The gap in r²SCAN is typically 20 to 30% too narrow, by our tests."], "caution": "Some of these results are doubtful; see the notes after them.", "structure": {"cell": {"a": 5.773, "b": 11.09, "c": 12.32}, "sites": [["Na", "4a", 0.102, 0.0245, 0.3647], ["Ba", "4a", 0.0965, 0.3925, 0.4176], ["P", "4a", 0.09, 0.2996, 0.6854], ["P", "4a", 0.1022, 0.6512, 0.6438], ["P", "4a", 0.115, 0.9121, 0.6292], ["O", "4a", 0.0106, 0.0611, 0.9275], ["O", "4a", 0.0218, 0.999, 0.5481], ["O", "4a", 0.0846, 0.1805, 0.7593], ["O", "4a", 0.0816, 0.4028, 0.7766], ["O", "4a", 0.1062, 0.7785, 0.58], ["O", "4a", 0.1224, 0.8038, 0.8846], ["O", "4a", 0.1576, 0.062, 0.1807], ["O", "4a", 0.169, 0.3741, 0.1943], ["O", "4a", 0.1845, 0.6931, 0.1271]], "relaxed_in": "r²SCAN", "starting_structure": "a measured one from the Crystallography Open Database"}, "values": {"host_band_gap_eV": 7.45, "stable_charges": null, "transition_levels": [{"charges": "+1/0", "above_valence_band_eV": null, "below_conduction_band_eV": null}, {"charges": "0/-1", "above_valence_band_eV": 2.5, "below_conduction_band_eV": 4.95}], "formation_energy_with_fermi_level_at_valence_band_top_eV": {"+1": null, "0": 2.3, "-1": 4.8}, "formation_energy_with_fermi_level_in_mid_gap_eV": 1.08, "growth_for_these_energies": {"favours_the_defect": "most", "chemical_potentials_from_elements_at_0_K_eV": {"N": -1.03, "O": -3.25}, "in_equilibrium_with": ["N₂ gas at 1000 K and 1 bar", "elemental P", "solid NaPO₃ from the Materials Project", "solid Ba₂P₂O₇ from the Materials Project"]}, "unpaired_electrons": {"+1": null, "0": 1, "-1": 0}, "capture_of_a_carrier": {"charge_before": 0, "captures": "electron", "zero_phonon_line_eV": 4.95, "relaxation_energy_eV": 1.55, "mean_phonon_energy_meV": 86, "huang_rhys_factor": null, "classical_barrier_to_nonradiative_capture_eV": null, "emission_peak_if_radiative_eV": 3.41, "emission_width_at_300_K_eV": 0.89}}, "ground_state": {"method": "r²SCAN", "program": "our DFT code", "energy_above_hull_meV_per_atom": 0, "magnetic_order": "none"}, "notes_on_the_results": {"notes": ["Charges from +1 to −1 were calculated, in a supercell of 112 atoms whose images lie 11.5 Å apart. There, at one mean-value k-point, away from Γ, VASP relaxed eleven defect structures with PBEsol, and then, with r²SCAN, the best at each charge that the defect held. A relaxation stops, often at its first step in the second functional, once it is predicted to gain under 4 meV more in the first or 8 meV in the second, and that gain is counted. One that runs out of steps may have up to 50 meV left. The size correction (after Kumagai and Oba) uses a static permittivity of 5.9 to 6.4 by axis. Of three sites it is on the one that is lowest at a charge of −1, by 1.48 and 1.92 eV in PBEsol. Its other charges were started only there, and on another site its levels may differ. Of the nine sites that O has, only three were calculated.", "Aligned by the mean electrostatic potential, HSE06's valence-band top lies 0.85 eV below r²SCAN's, and its conduction-band bottom 0.31 eV above r²SCAN's, whose gap is 6.29 eV with the supercell's settings. Unless it is said below, a deep level stays put while those edges move, so its depth changes by that edge's shift.", "The formation energies and levels are from single points in our DFT code with r²SCAN, at the same k-point, on the structures that VASP relaxed: the perfect cell's and the defect's at charges of +1, 0 and −1. The elements' energies are our DFT code's too, as the chemical potentials are. The structures, the spins, the orbitals that decide which states count and the relaxation that follows a capture are VASP's. So are r²SCAN's own gap and band edges above, and the energy by which the perfect crystal traps a carrier, which therefore compares only roughly with the energies here.", "At a charge of −1, it has 2 P at 1.60 Å, where O had 2 P at 1.62 Å. At a charge of 0, with one unpaired electron and 62% of the atoms' spin on one N, it has 2 P at 1.65 Å, where O had 2 P at 1.62 Å. At a charge of +1, it has 2 P at 1.64 Å, where O had 2 P at 1.62 Å, and lies 0.3 Å off the site.", "Where a closed shell's last filled and first empty orbitals lay close in energy and were at least partly localised, our DFT code relaxed it in r²SCAN both without spin and as a triplet. For the charge of +1, where they lay 0.05 eV apart, the triplet lies 0.58 eV higher than the closed shell once the spread carriers have moved with the band edges (0.27 eV lower before). So the spin at +1 is unsure in r²SCAN. No state with opposed spins and no net moment was sought.", "For the charge of +1 the higher spin is passed over only for how its spread carriers are counted. With the true, wider gap the defect might hold them otherwise than in r²SCAN, and that spin might then be the lower. So the energy at a charge of +1 turns on that, and isn't settled. That leaves the list of stable charges and the level (+1/0) unsettled.", "At a charge of 0 the defect can capture an electron from the conduction-band bottom, which frees 4.95 eV. The atoms then move, by 4.8 amu^½ Å in mass-weighted distance, and give 1.55 eV to phonons, so the emission peaks at 3.41 eV. Of that relaxation, 0.44 eV is the correction for the cell's size, mostly for the ions' polarisation beyond it. The motion and its forces are only those within the cell. By the forces that set off that motion, the phonons' mean energy is 86 meV. That makes the band 0.86 eV wide at half its height in the cold, and 0.89 eV at 300 K. The classical barrier to capture and the Huang–Rhys factor are too sensitive to the small forces that were left on the initial structure to be given. Any error in HSE06's gap passes into these energies. Stiff modes rule the phonons' mean energy, and far softer ones the atoms' motion, so a Huang–Rhys factor made from that energy couldn't be trusted. The electron is taken from its band's edge, though by this method it first traps itself in this crystal, by 1.86 eV, which would lower the zero-phonon line by as much. In our tests in GaN, this method's emission peaks were 0.15 to 0.9 eV too low.", "This method gives each carrier all of its band edge's move from r²SCAN to HSE06, or none of it, though a carrier may really take a part. Carriers that several atoms near the defect share are given none, which may leave the calculated state too low at a charge of +1. So the energy at a charge of +1 turns on that, and isn't settled. That leaves the same results unsettled.", "N₂ and O₂ are taken as no richer than at 1000 K and 1 bar, and all else is at 0 K. With the Fermi level less than 2.65 eV below the conduction-band bottom its energy is below zero, so it would form until it had pushed the Fermi level back.", "By this method, the last hole at a charge of +1 is bound hardly more deeply, if at all, than one that traps itself in the perfect crystal, which gains 1.28 eV with its self-interaction avoided. So it may belong or pass to the host, and that charge may not be stable. Only the nearest neighbours are listed, so longer bonds may be left out. HSE06 often makes so wide a gap too narrow, by a few tenths of an eV or, in the widest, by over 2 eV, so levels may lie further from one edge or both than is given, and one just inside the true gap may be missed. The edges' error also passes into the formation energies of charged states, and of those with a shallow or localised carrier.", "With two or more holes, this defect may have a lower structure than the search found, since the atoms around it can then bond or move in more ways than were tried. So the values that this is likeliest to change aren't given, and the others are for the structures that were found."]}, "run_times": {"this_property": ["Our DFT code, r²SCAN single point (56 atoms, 12 k-points): 51 s on 4 vCPUs (AMD EPYC).", "Our DFT code, HSE06 single point with band energies (56 atoms, 8 k-points, bands at 2 k-points): 4.3 min on 32 vCPUs (AMD EPYC).", "Our DFT code, r²SCAN single point with band energies (56 atoms, 45 k-points, bands at 4 k-points): 24 s on 16 vCPUs (AMD EPYC).", "Our DFT code, r²SCAN DFPT Γ-point phonons, permittivity and Born charges with their ground state (56 atoms, 12 k-points, further k-points of its own for the field's response): 4.7 min on 16 vCPUs (AMD EPYC).", "pydefect, finite-size charge corrections, 13 runs: 2 to 4 s each on 4 vCPUs (AMD EPYC), summing to 36 s.", "Our DFT code, r²SCAN relaxation of a supercell's atoms, to compare its spins, 2 runs (112 atoms, 1 k-point): 2.9 min (4 steps) and 19 min (spin-polarised, 6 steps) on 4 vCPUs (Intel Xeon).", "Our DFT code, r²SCAN single point, 4 runs (112 atoms, 1 k-point): from 73 s to 3.9 min (spin-polarised) on 4 vCPUs (Intel Xeon), summing to 9.0 min.", "Its runs, timed or not, include those on the perfect crystal, and any on an element, but not those behind its hull of competing phases."]}}